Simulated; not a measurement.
{"formula": "Ba2CaCr2O6", "space_group": "I4/mmm", "property": "infrared spectrum", "method": {"name": "r²SCAN+U (U = 1 eV on Cr), from the harmonic vibrations at Γ and the Born charges, with those charges from Berry phases, and with the electronic permittivity in HSE06", "program": "dft", "known_error": "In our tests of r²SCAN on 200 measured infrared and Raman lines of 41 crystals, half of the frequencies were within 1.6% and nine in ten within 7%, soft ones worst, but no intensity was compared with a measurement; none of those tests was on a magnet."}, "notes": ["In our tests HSE06's electronic permittivity was 5% below the measured one in MnO, and 7 to 25% below PBEsol+U's in four oxides.", "By symmetry, the optical modes are 4A1g + B1g + 5Eg, seen in Raman spectra alone; 4A2u + 5Eu, seen in infrared spectra alone; and B2u, seen in neither.", "Only a few kinds of bond are examined in naming a mode's motion, so it may also stretch others.", "The lines are at their harmonic, transverse frequencies. Stability away from Γ wasn't calculated. Intensities are areas, averaged over directions and for a mole of the formula as it's written. A relative one has the largest as 100, and is null where symmetry forbids the line. Brackets give the direction of the field that is absorbed. Only the main shares of the kinetic energy are given.", "The remaining notes are on the crystal's structure and ground state.", "In our tests on oxides, the gap in r²SCAN with a U missed measured ones by 0.5 eV on average, and was about as often too wide as too narrow.", "r²SCAN+U can choose the wrong magnetic order, or give one to a crystal that really has none."], "structure": {"cell": {"a": 3.926, "c": 20.15}, "sites": [["Ba", "4e", 0, 0, 0.1776], ["Ca", "2a", 0, 0, 0], ["Cr", "4e", 0, 0, 0.4081], ["O", "4e", 0, 0, 0.3141], ["O", "8g", 0, 0.5, 0.0758]], "relaxed_in": "r²SCAN+U (U = 1 eV on Cr)", "starting_structure": "a calculated one from the Open Quantum Materials Database"}, "values": {"infrared_active_lines": 9, "strongest_line_cm-1": 331, "its_intensity_km_per_mol": 3953, "total_intensity_km_per_mol": 10229, "highest_polar_longitudinal_frequency_cm-1": 663, "lines": [{"frequency_cm-1": 64, "symmetry": "Eg", "relative_intensity": null, "raman_active": true, "kinetic_energy": "Ba 67%, Cr 17%, O 16%"}, {"frequency_cm-1": 126, "symmetry": "Eu (⊥ c)", "relative_intensity": 2, "raman_active": false, "kinetic_energy": "Ba 41%, Ca 29%, Cr 17%"}, {"frequency_cm-1": 128, "symmetry": "A1g", "relative_intensity": null, "raman_active": true, "kinetic_energy": "Ba 84%"}, {"frequency_cm-1": 153, "symmetry": "A2u (∥ c)", "relative_intensity": 11, "raman_active": false, "kinetic_energy": "Ba 42%, O 30%, Cr 28%"}, {"frequency_cm-1": 160, "symmetry": "Eg", "relative_intensity": null, "raman_active": true, "kinetic_energy": "Cr 39%, Ba 32%, O 29%"}, {"frequency_cm-1": 210, "symmetry": "A1g", "relative_intensity": null, "raman_active": true, "kinetic_energy": "Cr 62%, O 22%, Ba 15%"}, {"frequency_cm-1": 217, "symmetry": "Eu (⊥ c)", "relative_intensity": 33, "raman_active": false, "kinetic_energy": "Ca 49%, O 33%"}, {"frequency_cm-1": 248, "symmetry": "Eg", "relative_intensity": null, "raman_active": true, "kinetic_energy": "O 91%"}, {"frequency_cm-1": 249, "symmetry": "Eu (⊥ c)", "relative_intensity": 19, "raman_active": false, "kinetic_energy": "O 70%, Cr 15%"}, {"frequency_cm-1": 254, "symmetry": "A2u (∥ c)", "relative_intensity": 5, "raman_active": false, "kinetic_energy": "Ca 85%"}, {"frequency_cm-1": 259, "symmetry": "B2u", "relative_intensity": null, "raman_active": false, "kinetic_energy": "O 100%"}, {"frequency_cm-1": 331, "symmetry": "Eu (⊥ c)", "relative_intensity": 100, "raman_active": false, "kinetic_energy": "O 68%, Cr 32%"}, {"frequency_cm-1": 333, "symmetry": "Eg", "relative_intensity": null, "raman_active": true, "kinetic_energy": "O 67%, Cr 33%", "motion": "stretches Cr–O"}, {"frequency_cm-1": 334, "symmetry": "B1g", "relative_intensity": null, "raman_active": true, "kinetic_energy": "O 100%"}, {"frequency_cm-1": 421, "symmetry": "A2u (∥ c)", "relative_intensity": 13, "raman_active": false, "kinetic_energy": "O 65%, Cr 28%"}, {"frequency_cm-1": 436, "symmetry": "A1g", "relative_intensity": null, "raman_active": true, "kinetic_energy": "O 95%"}, {"frequency_cm-1": 458, "symmetry": "Eg", "relative_intensity": null, "raman_active": true, "kinetic_energy": "O 97%", "motion": "stretches Cr–O"}, {"frequency_cm-1": 469, "symmetry": "Eu (⊥ c)", "relative_intensity": 61, "raman_active": false, "kinetic_energy": "O 97%", "motion": "stretches Cr–O"}, {"frequency_cm-1": 586, "symmetry": "A2u (∥ c)", "relative_intensity": 16, "raman_active": false, "kinetic_energy": "O 80%, Cr 18%", "motion": "stretches Cr–O"}, {"frequency_cm-1": 615, "symmetry": "A1g", "relative_intensity": null, "raman_active": true, "kinetic_energy": "O 75%, Cr 24%", "motion": "stretches Cr–O"}]}, "ground_state": {"method": "r²SCAN+U", "program": "dft", "energy_above_hull_meV_per_atom": 39, "magnetic_order": "antiferromagnetic"}, "notes_on_the_results": {"notes": ["The Born charges, as means over directions and each element's atoms, are 2.71 for Ba, 2.58 for Ca, 3.45 for Cr and −2.48 for O. A line's dipole needn't follow from the mean Born charges, since their principal values run from 1.44 to 4.46 for Cr and from −4.27 to −1.57 for O."]}, "run_times": {"this_property": ["r²SCAN+U finite-difference Γ-point phonons with their ground state (11 atoms, 144 k-points, spin-polarised): 3.8 min on 16 vCPUs (Intel Xeon).", "r²SCAN+U single point with Berry-phase polarisation, 15 runs (11 atoms, 10×10×10 k-mesh, spin-polarised): 24 to 98 s each on 16 vCPUs (Intel Xeon), summing to 12 min.", "HSE06 single point (11 atoms, 64 k-points, spin-polarised): 22 s on 16 vCPUs (Intel Xeon).", "HSE06 DFPT permittivity and Born charges with their ground state (11 atoms, 64 k-points, spin-polarised): 9.3 min on 32 vCPUs (Intel Xeon).", "Together these used 9.3 vCPU-hours."]}}